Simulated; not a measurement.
{"formula": "AlSbI6", "space_group": "C2/m", "property": "electric field gradients and quadrupole couplings", "method": {"name": "r²SCAN+rVV10", "program": "dft", "known_error": "In our tests on 74 crystals, 83 quadrupole couplings of various elements lay typically 10% from the measured ones, and within 25% four times in five, though small ones can be far off."}, "notes": ["The gradients are for atoms at rest. Vzz is the tensor's principal value of largest size. A coupling is the size of eQVzz/h, for the isotope's tabulated quadrupole moment Q (Stone, IAEA, INDC(NDS)-0833, 2021). A site's number counts its element's sites in the structure's order.", "Spin–orbit coupling is left out, which can move the gradients at and beside Sb and I. In our tests it moved some heavy elements' by next to nothing, and Bi's in Bi₂Se₃ by over half.", "The remaining notes are on the crystal's structure and ground state.", "In a crystal of molecules, the gap in r²SCAN+rVV10 was typically 35 to 45% narrower than by G₀W₀ in our tests.", "With spin–orbit coupling a gap in r²SCAN+rVV10 is usually too narrow, so it needn't be nearer the real one than the gap without."], "values": {"sites": {"Al": {"Vzz_1e21_V_per_m2": -1.58, "asymmetry": 0.11, "isotope": "27Al", "quadrupole_coupling_size_MHz": 5.61, "highest_NQR_line_MHz": 1.68}, "Sb": {"Vzz_1e21_V_per_m2": 21.0, "asymmetry": 0.68, "isotope": "121Sb", "quadrupole_coupling_size_MHz": 275, "highest_NQR_line_MHz": 76.7}, "I1": {"Vzz_1e21_V_per_m2": 36.3, "asymmetry": 0.02, "Vzz_axis": "towards a neighbouring Al", "isotope": "127I", "quadrupole_coupling_size_MHz": 603, "highest_NQR_line_MHz": 181}, "I2": {"Vzz_1e21_V_per_m2": 50.7, "asymmetry": 0.02, "Vzz_axis": "towards a neighbouring Al", "isotope": "127I", "quadrupole_coupling_size_MHz": 844, "highest_NQR_line_MHz": 253}, "I3": {"Vzz_1e21_V_per_m2": 72.2, "asymmetry": 0.13, "Vzz_axis": "towards a neighbouring Sb", "isotope": "127I", "quadrupole_coupling_size_MHz": 1201, "highest_NQR_line_MHz": 359}, "I4": {"Vzz_1e21_V_per_m2": -41.9, "asymmetry": 0.45, "Vzz_axis": "at 89° to its shortest bond (to Al)", "isotope": "127I", "quadrupole_coupling_size_MHz": 697, "highest_NQR_line_MHz": 202}}}, "structure": {"cell": {"a": 15.704, "b": 13.087, "c": 7.286, "beta": 115.61}, "sites": [["Al", "4i", 0.2034, 0, 0.369], ["Sb", "4g", 0, 0.199, 0], ["I", "4i", 0.1473, 0, 0.9805], ["I", "4i", 0.378, 0, 0.5551], ["I", "8j", 0.1165, 0.3339, 0.9314], ["I", "8j", 0.1307, 0.1593, 0.4605]], "relaxed_in": "r²SCAN+rVV10", "starting_structure": "a measured one from the Crystallography Open Database"}, "ground_state": {"method": "r²SCAN+rVV10", "program": "dft", "energy_above_hull_meV_per_atom": 5, "magnetic_order": "none"}, "notes_on_the_results": {"notes": ["By Löwdin's projections, I2's p orbital along the axis of Vzz holds 1.50 electrons, and the two across it 1.89 each on average; I3's p orbital along the axis of Vzz holds 1.37 electrons, and the two across it 1.91 each on average; I4's p orbital along the axis of Vzz holds 1.92 electrons, and the two across it 1.62 each on average. These counts move charge from anions to cations, so they compare only between sites with like neighbours, and to about 0.03 electron. In our tests such counts followed large changes of a gradient, but not always those of about 10%."]}, "run_times": {"this_property": ["r²SCAN+rVV10 single point with electric field gradients (16 atoms, 75 k-points): 19 s on 16 vCPUs (AMD EPYC).", "r²SCAN+rVV10 single point (16 atoms, 75 k-points): 25 s on 16 vCPUs (AMD EPYC).", "Together these used 12 vCPU-minutes."]}}